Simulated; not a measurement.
{"formula": "In3Ga", "space_group": "Pmmn", "property": "orbital make-up of the electronic states", "method": {"name": "r²SCAN, with Löwdin's projections of the states", "program": "our DFT code", "known_error": "In our tests on 61 crystals, our DFT code and VASP agreed within 0.05 eV on a centre and 1 point on a share nine times in ten, but another choice of orbitals often changes a share by 10 to 60% of itself, and typically moves a centre by 0.1 eV, or by 0.3 for an early metal's d and 0.7 for a metal's p."}, "notes": ["Our DFT code projects the states on free atoms' orbitals, made orthogonal by Löwdin's method, and our own script averages over energy, so counts and shares are approximate.", "A shell's centre is the mean energy of the middle 80% of its filled states, over all its element's atoms, and its marks are the means around their 10% and 90% points. Its count includes its share of the bonds, so a formally empty shell has one too.", "Energies are from the Fermi level, and states are counted down to −17 eV. A shell may have gaps between its marks, so its centre is a mean and needn't be a level. Weight in a distant band can pull a mark far out, and the centre too.", "Densities of states are of both spins, and are converged to about 5%, except beside narrow peaks and in dips. Those at the Fermi level are averaged over about 0.1 eV, so beside a steep edge they take in its tail.", "The rest of the states lies in shells that aren't named, such as most elements' outer s, or in no orbital, as between the atoms.", "These states are calculated without spin–orbit coupling, which would split In 5p."], "caution": "The crystal's structure or ground state is in some doubt; see the notes after the results.", "values": {"filled_shells": {"In 5s": {"electrons_per_atom": 1.2, "centre_eV": -4.69, "lower_mark_eV": -8.7, "upper_mark_eV": -1.1}, "In 5p": {"electrons_per_atom": 1.7, "centre_eV": -3.65, "lower_mark_eV": -8.2, "upper_mark_eV": -0.6}, "Ga 4s": {"electrons_per_atom": 1.2, "centre_eV": -5.66, "lower_mark_eV": -9.2, "upper_mark_eV": -1.6}, "Ga 4p": {"electrons_per_atom": 2.0, "centre_eV": -3.36, "lower_mark_eV": -7.7, "upper_mark_eV": -0.6}}, "states_at_the_fermi_level_per_eV_per_atom": 0.4, "mean_states_per_eV_per_atom_in_ranges_from_the_fermi_level": {"−1.5 to 0 eV": 0.43, "−0.3 to 0 eV": 0.43, "0 to 0.3 eV": 0.4, "0 to 1.5 eV": 0.43}, "shares_at_the_fermi_level_percent": {"In 5p": 49, "In 5s": 23, "Ga 4p": 20, "Ga 4s": 5, "the rest": 2}, "states_at_the_fermi_level_per_eV_per_atom_of_its_element": {"In 5s": 0.13, "In 5p": 0.27, "Ga 4s": 0.082, "Ga 4p": 0.32}}, "structure": {"origin_choice": 2, "cell": {"a": 4.213, "b": 8.419, "c": 5.624}, "sites": [["In", "2a", 0.25, 0.25, 0.2042], ["In", "4e", 0.25, 0.0369, 0.7546], ["Ga", "2b", 0.25, 0.75, 0.4286]], "relaxed_in": "r²SCAN", "starting_structure": "a calculated one from the Alexandria database"}, "ground_state": {"method": "r²SCAN", "program": "our DFT code", "energy_above_hull_meV_per_atom": 51, "magnetic_order": "none"}, "notes_on_the_results": {"notes": ["Within 1.5 eV of the Fermi level the density of states, per eV and atom and averaged over about 0.1 eV, is highest (0.47) at +1.35 eV. Within 1.5 eV of the Fermi level it is lowest (0.37) at +0.35 eV.", "The remaining notes are on the crystal's structure and ground state.", "The crystal's relaxation moved far from the starting structure."]}, "run_times": {"this_property": ["Our DFT code, r²SCAN single point with density of states (8 atoms, 315 k-points, 1,536-point k-mesh for the density of states): 48 s on 16 vCPUs (Intel Xeon)."]}}